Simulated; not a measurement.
{"formula": "C12H17FN2O3", "space_group": "P-1", "property": "orbital make-up of the electronic states", "method": {"name": "r²SCAN+rVV10, with Löwdin's projections of the states", "program": "our DFT code", "known_error": "In our tests on 61 crystals, our DFT code and VASP agreed within 0.05 eV on a centre and 1 point on a share nine times in ten, but another choice of orbitals often changes a share by 10 to 60% of itself, and typically moves a centre by 0.1 eV, or by 0.3 for an early metal's d and 0.7 for a metal's p."}, "notes": ["Our DFT code projects the states on free atoms' orbitals, made orthogonal by Löwdin's method, and our own script averages over energy, so counts and shares are approximate.", "A shell's centre is the mean energy of the middle 80% of its filled states, over all its element's atoms, and its marks are the means around their 10% and 90% points. Its count includes its share of the bonds, so a formally empty shell has one too.", "Energies are from the valence-band top, and states are counted down to −12 eV. A shell may have gaps between its marks, so its centre is a mean and needn't be a level. Weight in a distant band can pull a mark far out, and the centre too.", "The shares of the highest filled and the lowest empty state are means over any states that are degenerate with them. Those within 0.3 eV can differ, since a flatter band nearby can outweigh that state.", "The rest of the states lies in shells that aren't named, such as most elements' outer s, or in no orbital, as between the atoms.", "The remaining notes are on the crystal's structure and ground state.", "In a crystal of molecules, the gap in r²SCAN+rVV10 was typically 35 to 45% narrower than by G₀W₀ in our tests."], "caution": "Some of these results are doubtful; see the notes after them.", "values": {"filled_shells": {"C 2p": {"electrons_per_atom": 2.7, "centre_eV": -4.24, "lower_mark_eV": -8.7, "upper_mark_eV": -1.2}, "H 1s": {"electrons_per_atom": 0.7, "centre_eV": -4.19, "lower_mark_eV": -9.0, "upper_mark_eV": -1.3}, "O 2p": {"electrons_per_atom": 4.6, "centre_eV": -3.15, "lower_mark_eV": -6.5, "upper_mark_eV": -0.8}, "N 2p": {"electrons_per_atom": 3.3, "centre_eV": -5.65, "lower_mark_eV": -10.5, "upper_mark_eV": -0.9}, "F 2p": {"electrons_per_atom": 5.2, "centre_eV": -5.75, "lower_mark_eV": -9.1, "upper_mark_eV": -3.2}}, "shares_within_0.3_eV_of_the_valence_band_top_percent": {"C 2p": 46, "O 2p": 24, "N 2p": 19, "F 2p": 9, "H 1s": 1, "the rest": 1}, "shares_within_0.3_eV_of_the_conduction_band_bottom_percent": {"C 2p": 66, "O 2p": 21, "N 2p": 5, "H 1s": 1, "F 2p": 1, "the rest": 4}, "shares_of_the_highest_filled_state_percent": {"C 2p": 47, "O 2p": 23, "N 2p": 18, "F 2p": 10, "the rest": 2}, "shares_of_the_lowest_empty_state_percent": {"C 2p": 69, "O 2p": 18, "N 2p": 6, "F 2p": 1, "H 1s": 1, "the rest": 5}}, "structure": {"cell": {"a": 5.299, "b": 9.473, "c": 12.088, "alpha": 81.04, "beta": 85.97, "gamma": 80.74}, "sites": [["C", "2i", 0.0273, 0.2887, 0.0375], ["C", "2i", 0.1307, 0.7643, 0.0436], ["C", "2i", 0.1993, 0.1662, 0.1052], ["C", "2i", 0.2533, 0.1852, 0.6143], ["C", "2i", 0.3029, 0.6429, 0.1125], ["C", "2i", 0.3379, 0.8293, 0.4912], ["C", "2i", 0.3435, 0.384, 0.4655], ["C", "2i", 0.3756, 0.2181, 0.1794], ["C", "2i", 0.3955, 0.0272, 0.3475], ["C", "2i", 0.41, 0.701, 0.5528], ["C", "2i", 0.4703, 0.699, 0.1877], ["C", "2i", 0.4595, 0.9088, 0.7537], ["H", "2i", 0.0032, 0.8255, 0.1007], ["H", "2i", 0.0199, 0.3772, 0.5684], ["H", "2i", 0.0825, 0.0927, 0.1565], ["H", "2i", 0.0998, 0.65, 0.905], ["H", "2i", 0.1444, 0.3655, 0.9906], ["H", "2i", 0.1527, 0.893, 0.5034], ["H", "2i", 0.1844, 0.5703, 0.1637], ["H", "2i", 0.2477, 0.8414, 0.9967], ["H", "2i", 0.2633, 0.2863, 0.236], ["H", "2i", 0.3173, 0.101, 0.0474], ["H", "2i", 0.2876, 0.8781, 0.7244], ["H", "2i", 0.3495, 0.7577, 0.2478], ["H", "2i", 0.3851, 0.9928, 0.8051], ["H", "2i", 0.423, 0.5773, 0.0559], ["H", "2i", 0.4113, 0.2272, 0.8617], ["H", "2i", 0.403, 0.3888, 0.7652], ["H", "2i", 0.5008, 0.2852, 0.1274], ["O", "2i", 0.0983, 0.1365, 0.682], ["O", "2i", 0.1936, 0.0866, 0.3832], ["O", "2i", 0.2703, 0.5034, 0.4124], ["N", "2i", 0.1966, 0.3191, 0.5506], ["N", "2i", 0.4987, 0.8885, 0.4076], ["F", "2i", 0.2532, 0.6439, 0.6325]], "relaxed_in": "r²SCAN+rVV10", "starting_structure": "a measured one from the Crystallography Open Database"}, "ground_state": {"method": "r²SCAN+rVV10", "program": "our DFT code", "energy_above_hull_meV_per_atom": 176, "magnetic_order": "none"}, "notes_on_the_results": {"notes": ["What a shell has below the lowest energy that is counted, as in the 2s bands of N, O and F, is left out, so its count can be short. That limit may run through a band here, so the marks and centres of N 2p may depend on it.", "The remaining notes are on the crystal's structure and ground state.", "Its volume ends 6% smaller than in the measured structure from which it began. The calculation leaves out thermal and zero-point expansion."]}, "run_times": {"this_property": ["Our DFT code, r²SCAN+rVV10 single point with density of states (70 atoms, 45 k-points, 330-point k-mesh for the density of states): 2.1 min on 16 vCPUs (AMD EPYC)."]}}